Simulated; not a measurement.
{"formula": "BaSr3Pd8", "space_group": "R3m", "property": "relaxed structure and formation energy", "method": {"name": "r²SCAN", "program": "dft", "known_error": "On alloys and other crystals with few anions or none in our tests, it missed measured formation enthalpies by 0.05 eV per atom and volumes by 1.5% on average. Its competing phases and elements may have used any of our builds. Put on one zero, their energies agreed within 0.13 meV per atom in nine of ten, but about one magnetic run in fifty ended in another state."}, "notes": ["A learned potential took the relaxation's first steps, and DFT finished it. No distortion of lower symmetry was looked for, except any that an order of spins or orbitals brings, so the crystal may be unstable against one.", "The hull is built from a list of measured and predicted phases of these elements, in the same method. Most of those were relaxed by a learned potential and then loosely by DFT, which in a few left the potential's cell as it was.", "In our tests the cohesive energies of 22 transition metals missed by 0.4 eV per atom on average, and a compound carries its elements' errors in proportion.", "The states at the Fermi level are averaged over about 0.1 eV.", "A label such as Sr1 counts that element's sites, in the structure's order.", "The formation energy is relative to bcc Ba, fcc Sr (ferromagnetic in r²SCAN, unlike the real metal; the moments lower that metal by about 8 meV per Sr atom) and fcc Pd (ferromagnetic in r²SCAN, unlike the real metal; the moments lower that metal by about 10 meV per Pd atom).", "Our list of phases has no other structure of this formula, so none was compared."], "values": {"formation_energy_eV_per_atom": -0.651, "energy_above_hull_meV_per_atom": 7, "cohesive_energy_eV_per_atom": 4.0, "band_gap_eV": 0.0, "states_at_fermi_level_per_eV_per_atom": 0.29, "unenhanced_sommerfeld_coefficient_mJ_per_K2_per_mol_of_atoms": 0.68, "density_g_per_cm3": 8.43, "volume_Å3_per_atom": 20.54, "magnetic_order": "none", "dimensions_of_bonding": 3, "is_polar": true, "nearest_neighbours_Å": {"Pd–Pd": 2.77, "Sr–Pd": 3.24, "Ba–Pd": 3.28}, "neighbours": {"Ba": "12 Pd (3 at 3.28, 6 at 3.29 and 3 at 3.31 Å) and 4 Sr at 3.43 Å", "Sr1": "12 Pd (3 at 3.24 and 9 at 3.27 Å), 3 Sr at 3.41 Å and 1 Ba at 3.43 Å", "Sr2": "12 Pd (3 at 3.24, 6 at 3.26 and 3 at 3.27 Å) and 4 Sr at 3.41 Å", "Sr3": "12 Pd (9 at 3.28 and 3 at 3.31 Å), 1 Sr at 3.41 Å and 3 Ba at 3.43 Å", "Pd1": "6 Pd (3 at 2.80 and 3 at 2.82 Å), 3 Sr at 3.28 Å and 3 Ba at 3.28 Å [icosahedron]", "Pd2": "6 Pd at 2.77 Å and 6 Sr at 3.27 Å [icosahedron]", "Pd3": "6 Pd at 2.77 to 2.82 Å, 4 Sr (1 at 3.24, 2 at 3.27 and 1 at 3.31 Å) and 2 Ba at 3.29 Å [icosahedron]", "Pd4": "6 Pd (1 at 2.77, 2 at 2.78 and 3 at 2.80 Å), 5 Sr (1 at 3.24, 2 at 3.26 and 2 at 3.28 Å) and 1 Ba at 3.31 Å [icosahedron]"}, "lowest_mixture_of_other_formulas": [{"formula": "SrPd2", "space_group": "Fd-3m", "share_of_atoms": 0.75, "formation_energy_eV_per_atom": -0.661, "structure_is_from": "the Materials Project"}, {"formula": "BaPd2", "space_group": "Fd-3m", "share_of_atoms": 0.25, "formation_energy_eV_per_atom": -0.648, "structure_is_from": "the Materials Project"}], "energy_above_that_mixture_meV_per_atom": 7}, "structure": {"cell": {"a": 5.585, "c": 27.37}, "sites": [["Ba", "3a", 0, 0, 0], ["Sr", "3a", 0, 0, 0.1253], ["Sr", "3a", 0, 0, 0.4997], ["Sr", "3a", 0, 0, 0.6244], ["Pd", "3a", 0, 0, 0.312], ["Pd", "3a", 0, 0, 0.8126], ["Pd", "9b", 0.1665, 0.8335, 0.3968], ["Pd", "9b", 0.1672, 0.8328, 0.8947]], "relaxed_in": "r²SCAN", "before_relaxation": {"source": "a calculated one from the Alexandria database", "space_group": "R3m", "cell": {"a": 5.652, "c": 27.603}, "sites": [["Ba", "3a", 0, 0, 0], ["Sr", "3a", 0, 0, 0.1256], ["Sr", "3a", 0, 0, 0.4996], ["Sr", "3a", 0, 0, 0.6243], ["Pd", "3a", 0, 0, 0.3121], ["Pd", "3a", 0, 0, 0.8126], ["Pd", "9b", 0.1663, 0.8337, 0.397], ["Pd", "9b", 0.1674, 0.8326, 0.8946]]}}, "notes_on_the_results": {"notes": ["The relaxed crystal is itself among the listed phases, one from Alexandria.", "No lower state came from starting with parallel spins."]}, "run_times": {"relaxation_and_ground_state": ["The learned potential PET-MAD, first guess at the structure, which DFT may not use (12 atoms): 13 s on 4 vCPUs (AMD EPYC).", "r²SCAN single point, 5 runs (12 atoms): from 14 s (32 k-points, spin-polarised) to 34 s (196 k-points, spin-polarised, light settings) on 4 vCPUs (AMD EPYC), summing to 2.1 min.", "r²SCAN relaxation (12 atoms, 196 k-points, 4 steps): 13 s on 16 vCPUs (AMD EPYC).", "r²SCAN single point with band energies (12 atoms, 196 k-points, bands at 98 k-points): 11 s on 16 vCPUs (AMD EPYC).", "Together these used 16 vCPU-minutes."]}}